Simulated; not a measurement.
{"formula": "W3MoSe8", "space_group": "P-6m2", "property": "point defect", "of": {"defect": "W vacancy", "site": ["W", "1a", 0, 0, 0]}, "method": {"name": "HSE06 supercell at one k-point, with the atoms held where r²SCAN+rVV10 left them after a search in PBEsol, and corrected for its size", "program": "VASP 6.6.1, with our DFT code for the band gap and the permittivities, our DFT code for the search for higher spins, and pydefect 0.10.1 for the correction", "known_error": "This sort of defect wasn't checked systematically, but donors' levels deeper than 0.1 eV were 0.3 eV from measured ones on average, and anion vacancies' 0.5 eV."}, "caution": "Some of these results are doubtful; see the notes after them.", "structure": {"cell": {"a": 3.301, "c": 26.271}, "sites": [["W", "1a", 0, 0, 0], ["W", "2h", "1/3", "2/3", 0.2502], ["Mo", "1b", 0, 0, 0.5], ["Se", "2g", 0, 0, 0.1869], ["Se", "2g", 0, 0, 0.3136], ["Se", "2h", "1/3", "2/3", 0.0634], ["Se", "2h", "1/3", "2/3", 0.4369]], "relaxed_in": "r²SCAN+rVV10", "starting_structure": "an ordered model of a disordered alloy, made by putting other elements into a structure from the Materials Project or the Crystallography Open Database and relaxing it with the learned potential PET-OMat"}, "values": {"host_band_gap_eV": 1.43, "stable_charges": [0, -1, -2], "transition_levels": [{"charges": "0/-1", "above_valence_band_eV": 0.59, "below_conduction_band_eV": 0.84}, {"charges": "-1/-2", "above_valence_band_eV": 1.05, "below_conduction_band_eV": 0.38}]}, "ground_state": {"method": "r²SCAN+rVV10", "program": "our DFT code", "energy_above_hull_meV_per_atom": 1, "magnetic_order": "none"}, "notes_on_the_results": {"notes": ["Charges from +2 to −4 were calculated, in a supercell of 108 atoms whose images lie 9.9 Å apart. There, at one mean-value k-point, away from Γ, VASP relaxed 42 defect structures with PBEsol, and then, with r²SCAN+rVV10, the best at each charge that the defect held. A relaxation stops, often at its first step in the second functional, once it is predicted to gain under 4 meV more in the first or 8 meV in the second, and that gain is counted. One that runs out of steps may have up to 50 meV left. The size correction (after Kumagai and Oba) uses a static permittivity taken as 6.5 to 15.0 by axis. In our DFT code's perturbation theory with r²SCAN a polar vibration is too near zero in frequency to fix the permittivity, and that vibration is taken as real and very soft. Of two sites it is on the one that is lowest at a charge of −4, by 0.17 eV in PBEsol. Its other charges were started only there, and on another site its levels may differ.", "VASP then ran HSE06 on four of the defect's structures and on the perfect cell, with the atoms held. Those are the states that were stable in r²SCAN or might become so, and the hybrid hasn't tested any other charge. The valence-band top is the perfect cell's highest level, moved by r²SCAN's step from its k-point to the true top, and the gap of 1.4 eV is HSE06's by our DFT code. These values leave out spin–orbit coupling, which narrows the ground state's gap by 0.07 eV.", "As the Fermi level rises through the gap, the defect's charge goes from 0 to −1, then −2. (0/−1) lies 0.59 eV above the valence-band top and 0.84 eV below the conduction-band bottom. (−1/−2) lies 1.05 eV above the valence-band top and 0.38 eV below the conduction-band bottom. No positive state was found to be stable in the gap (though the crossing (+1/0) lies only 0.04 eV inside the valence band).", "Counting from the valence-band top, the study from r²SCAN+rVV10's energies, in the same gap, has (+1/0) at 0.11 eV; (0/−1) at 0.54 eV; (−1/−2) at 0.76 eV.", "At a charge of −2, its 6 nearest Se (at first 2.53 Å away) move by up to 0.1 Å outwards and 0.4 Å inwards. At a charge of −1, with three unpaired electrons and 68% of the atoms' spin on three W and two Se, its 6 nearest Se (at first 2.53 Å away) move about 0.05 Å inwards. At a charge of 0, with two unpaired electrons and 74% of the atoms' spin on three Se and two W, its 6 nearest Se (at first 2.53 Å away) move by up to 0.2 Å outwards and 0.3 Å inwards.", "Where a closed shell's last filled and first empty orbitals lay close in energy and were at least partly localised, our DFT code relaxed it in r²SCAN+rVV10 both without spin and as a triplet. For the charge of −2, where they lay 0.10 eV apart, the triplet was then relaxed in VASP too, and there it lies 0.01 eV higher than the closed shell. So the spin at −2 is unsure in r²SCAN+rVV10. Our DFT code then ran HSE06 on both spins, each held at its own structure in r²SCAN+rVV10. In HSE06 the triplet at −2 is 0.07 eV lower than the closed shell, but the closed shell is kept, since the other's wide orbital gains too much by exchange with itself in so small a cell. That is too near for HSE06 to settle the spin. At the closed shell's structure instead, the triplet lies 0.06 eV higher than the closed shell. No state with opposed spins and no net moment was sought.", "At a charge of −2 or above, the vacancy's holes can bond the anions around it in many ways. So further starting structures brought those anions together, or moved one towards the empty site. The most promising new structures, if any, were also relaxed in r²SCAN+rVV10, and count where it finds them clearly lower. A still lower one isn't ruled out. Not every starting structure settled in the search for a distortion that traps a hole at a charge of −2, so a lower state at a charge of −1 may have been missed.", "Each charge's spin was chosen at a k-point that splits degenerate levels, and in PBEsol unless another came close there or a triplet was run as above, so a higher one may be the true one.", "The remaining notes are on the crystal's structure and ground state.", "At its size, the gap in r²SCAN+rVV10 is typically 20 to 40% too narrow, by our tests, and can be under half the real one."]}, "run_times": {"this_property": ["Our DFT code, r²SCAN single point, 2 runs (12 atoms): 10 s (49 k-points) and 24 s (242 k-points) on 4 vCPUs (AMD EPYC).", "Our DFT code, r²SCAN single point with band energies, 3 runs (12 atoms): from 12 s (49 k-points, bands at 18 k-points) to 25 s (49 k-points, bands at 47 k-points) on 4 vCPUs (AMD EPYC), summing to 49 s.", "Our DFT code, HSE06 single point with band energies (12 atoms, 64 k-points, bands at 3 k-points): 56 s on 16 vCPUs (AMD EPYC).", "Our DFT code, r²SCAN DFPT Γ-point phonons, permittivity and Born charges with their ground state (12 atoms, 200 k-points, further k-points of its own for the field's response): 2.0 min on 16 vCPUs (AMD EPYC).", "pydefect, finite-size charge corrections, 45 runs: 2 to 5 s each on 4 vCPUs, summing to 2.1 min.", "Our DFT code, r²SCAN+rVV10 relaxation of a supercell's atoms, to compare its spins (107 atoms, 1 k-point, 2 steps): 6.0 min on 4 vCPUs (Intel Xeon).", "Our DFT code, r²SCAN+rVV10 relaxation of a supercell's atoms, to compare its spins (107 atoms, 1 k-point, spin-polarised, 3 steps): 8.4 min on 16 vCPUs (Intel Xeon).", "Our DFT code, HSE06 single point of a supercell, to compare its spins (107 atoms, 1 k-point): 11 min on 4 vCPUs (Intel Xeon).", "Our DFT code, HSE06 single point of a supercell, to compare its spins, 2 runs (107 atoms, 1 k-point, spin-polarised): 9.0 to 13 min each on 16 vCPUs (Intel Xeon).", "Its runs, timed or not, include those on the perfect crystal, and the semilocal search for the defect's structures."]}}